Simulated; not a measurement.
{"formula": "Co2VS3", "space_group": "P2_1/m", "property": "band gap", "method": {"name": "HSE06, without phonons or spin–orbit coupling", "program": "dft", "known_error": "In our tests on 44 magnetic insulators of 3d metals, HSE06 missed the measured gap, mostly an edge of absorption, by 0.7 eV on average, and was usually too wide."}, "notes": ["Whether the gap is direct is judged in the zone of the magnetic cell, which is twice as large as the crystal's primitive cell and folds its bands.", "HSE06 can open a false gap in a magnetic chalcogenide, pnictide or intermetallic compound of V, Cr, Fe, Co or Ni that is really a metal, or make a real gap far too wide: in one of our tests three times the measured one.", "The remaining notes are on the crystal's structure and ground state.", "r²SCAN's large moments can open a gap in a chalcogenide or pnictide of Fe, Co or Ni that is really a metal, as FeSe is, though a real gap may also be over twice as wide.", "r²SCAN+rVV10 can choose the wrong magnetic order, or give one to a crystal that really has none.", "r²SCAN puts the magnetic metals Cr, Fe and Co too low in energy beside many of their compounds, so this crystal's energy above the hull may be too high."], "caution": "Some of these results are doubtful; see the notes after them.", "structure": {"cell": {"a": 6.545, "b": 3.435, "c": 9.134, "beta": 98.65}, "sites": [["Co", "2e", 0.0592, 0.25, 0.426], ["Co", "2e", 0.6285, 0.25, 0.0797], ["V", "2e", 0.2189, 0.25, 0.705], ["S", "2e", 0.5462, 0.25, 0.8327], ["S", "2e", 0.7261, 0.25, 0.4829], ["S", "2e", 0.9571, 0.25, 0.1797]], "relaxed_in": "r²SCAN+rVV10", "starting_structure": "a guess, made by putting other elements into a known structure and scaling its cell"}, "values": {"band_gap_eV": 0.89, "gap_type": "indirect", "least_direct_gap_eV": 0.98}, "ground_state": {"method": "r²SCAN+rVV10", "program": "dft", "energy_above_hull_meV_per_atom": 139, "band_gap_eV": 0.25, "magnetic_order": "antiferromagnetic"}, "notes_on_the_results": {"notes": ["HSE06's state is the lower of two that were found with the d or f orbitals filled differently, by 10 meV per atom.", "The remaining notes are on the crystal's structure and ground state.", "Against the structure on which the magnetic orders were first compared, the lowest one's relaxation strains the crystal by up to 1.5% and shifts atoms by up to 0.08 Å."]}, "run_times": {"this_property": ["HSE06 single point with band energies (24 atoms, 24 k-points, bands at 11 k-points, spin-polarised): 2.6 min on 16 vCPUs (AMD EPYC).", "PBEsol+U single point, 6 runs (24 atoms, 10 k-points, spin-polarised): 14 to 22 s each on 4 vCPUs (AMD EPYC), summing to 1.9 min.", "PBEsol+U search for the lowest filling of the orbitals (24 atoms, 10 k-points, spin-polarised, light settings): 13 min on 4 vCPUs (AMD EPYC).", "HSE06 single point with band energies, 2 runs (24 atoms, 24 k-points, spin-polarised): 36 min (bands at 11 k-points) and 47 min (bands at 8 k-points) on 16 vCPUs (AMD EPYC).", "Together these used 24 vCPU-hours."]}}